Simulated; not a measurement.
{"material": "amorphous Zr₈₇Hf₁₃ oxide", "family": "amorphous high-κ oxides", "design": {"base": "Zr", "second": "Hf", "second_percent": 13, "third": null, "third_percent": 0, "fourth": null, "fourth_percent": 0, "nitrogen": 0}, "nominal_atomic_percent": {"Hf": 4.33, "O": 66.67, "Zr": 29.0}, "method": "One cell of this glass, which learned potentials quenched from the melt and DFT then relaxed. One cell's values scatter about the glass's. Springs kept the hot anions from pairing. So fast a quench leaves more disorder than a real glass has, and the composition may really crystallise or unmix. VASP then calculated the cells in r²SCAN+rVV10 at one k-point, without spin. A cell counts as relaxed if no force is over 0.15 eV/Å. A learned potential proposes how the ions follow a strain or a field, and directions in which it slides are pinned. That can leave one cell's modulus a fifth too high. The moduli are Voigt's averages, an upper bound. Neighbours are counted within 1.32 times the cation's usual distance to its three nearest anions, and their means are over the cations. The mean bond length averages each kind of bond's median. The formation energy is from the elements' crystals and molecules, whose runs had their own cutoff and k-meshes, with no correction. The electrons' responses are plain r²SCAN's. The spectrum is of independent electrons on a finer mesh, with the empty bands raised by HSE06's shift. Tauc's line is fitted where α is 30,000 to 200,000 per cm, and no gap is given where it ends well below the cells' lowest transitions. The index is at 633 nm, from ε∞ in a finite field, with that spectrum's dispersion.", "check_against_measurements": {"summary": "Against measurements on dense films and bulk glasses of oxides and oxynitrides, this method's mean error, and its root-mean-square error in a change, were: density 1% low and 5% (45 cases); Young's modulus 18% low and 21% (29 cases); index 1% high and 3% (34 cases); dielectric constant κ 3% low and 37% (76 cases); Tauc gap 13% low and 23% (31 cases, and 1 with no value). Over amorphous materials of all sorts, they were 1% high and 2% for 50 bond lengths, and 1% high and 13% for 53 coordination numbers. No formation energy or thermal conductivity was compared.", "properties": {"density": {"bar": "met", "least_change_taken_as_resolved": "12%"}, "Young's modulus": {"bar": "missed, with an error in a change of 21% (23% among films), against a bar of 11% and 64% for predicting no change", "least_change_taken_as_resolved": "26%"}, "refractive index": {"bar": "missed, with an error in a change of 4.1% among films, against a bar of 3.5% and 19% for predicting no change", "least_change_taken_as_resolved": "7%"}, "dielectric constant κ": {"bar": "missed, with an error in a change of 37% (45% among films), against a bar of 15% and 90% for predicting no change", "least_change_taken_as_resolved": "57%"}, "Tauc gap": {"bar": "missed, with an error in a change of 23%, against a bar of 9% and 39% for predicting no change", "least_change_taken_as_resolved": "26%"}, "mean bond length": {"bar": "missed, with an error in a change of 2.7% among films, against a bar of 2% and 22% for predicting no change", "least_change_taken_as_resolved": "4%"}, "mean coordination number": {"bar": "missed, with an error in a change of 13% (15% among films), against a bar of 10% and 69% for predicting no change", "least_change_taken_as_resolved": "17%"}}}, "known_limit": "In the comparison with measurements, five of nine films with much La or Zr had a calculated κ of 1.6 to 1.8 times the measured one, though two of LaLuO₃ had a third too little. So a rise in κ that comes from adding either may not be real.", "atoms_in_the_cell": {"Hf": 4, "O": 66, "Zr": 29}, "density_g_per_cm3": 5.847, "youngs_modulus_gpa": 133.11, "mean_coordination": 6.364, "mean_bond_length_angstrom": 2.118, "formation_energy_ev_per_atom": -3.665, "bulk_modulus_gpa": 126.733, "shear_modulus_gpa": 50.232, "failures": [], "structure_from_the_learned_potential": {"cubic_cell_side_angstrom": 10.798, "positions_angstrom": {"Hf": [[2.181, 9.731, 10.436], [6.71, 5.09, 8.834], [4.229, 4.915, 1.011], [10.105, 10.22, 8.119]], "O": [[5.388, 0.796, 0.491], [6.06, 10.201, 8.827], [1.4, 8.678, 1.312], [2.312, 0.811, 0.818], [4.352, 2.248, 8.403], [3.096, 6.912, 3.84], [1.292, 2.061, 3.104], [6.39, 10.155, 6.09], [3.013, 3.461, 10.675], [9.682, 3.739, 9.168], [4.454, 2.03, 5.705], [0.593, 4.295, 3.212], [5.297, 6.119, 2.277], [4.222, 4.512, 4.872], [6.025, 8.686, 2.009], [8.649, 8.973, 8.555], [9.115, 1.04, 9.222], [3.441, 9.747, 3.061], [1.735, 2.958, 5.6], [7.208, 3.173, 9.362], [8.003, 6.702, 2.988], [10.4, 2.419, 0.603], [10.571, 5.84, 6.921], [5.095, 8.4, 4.443], [2.713, 5.597, 7.023], [5.874, 3.674, 1.425], [7.954, 5.512, 10.455], [3.024, 0.226, 9.116], [1.02, 0.338, 7.078], [10.136, 2.993, 6.693], [0.367, 5.068, 0.905], [1.924, 2.978, 8.25], [9.269, 1.693, 4.181], [0.213, 8.731, 6.994], [6.612, 5.569, 4.968], [2.988, 6.496, 0.954], [9.311, 4.732, 4.595], [2.501, 0.555, 4.776], [7.918, 1.662, 1.063], [9.031, 0.441, 6.732], [0.739, 9.612, 4.024], [8.534, 4.31, 2.004], [5.165, 4.617, 7.429], [4.03, 9.1, 0.351], [2.582, 7.972, 6.299], [7.845, 7.855, 5.765], [7.7, 4.292, 7.012], [9.939, 7.288, 1.13], [6.893, 1.894, 6.617], [3.811, 10.518, 6.595], [5.242, 7.38, 7.052], [2.055, 8.058, 9.372], [8.327, 9.464, 0.478], [6.438, 0.323, 3.686], [1.643, 5.449, 9.222], [7.859, 6.586, 8.019], [10.476, 7.092, 9.379], [4.897, 5.176, 9.881], [10.62, 10.728, 1.946], [6.55, 7.851, 9.799], [0.194, 10.219, 9.963], [6.584, 3.087, 3.869], [3.089, 3.908, 2.344], [8.599, 9.538, 3.738], [10.575, 7.215, 3.75], [4.243, 1.486, 3.056]], "Zr": [[10.601, 3.068, 4.646], [5.968, 3.678, 5.783], [3.182, 2.924, 4.113], [4.584, 10.624, 4.526], [2.576, 1.565, 6.932], [1.055, 6.84, 0.116], [3.784, 1.567, 10.359], [4.014, 6.555, 5.578], [8.592, 3.499, 0.15], [6.17, 1.787, 2.205], [8.102, 0.338, 4.958], [1.25, 3.305, 1.408], [9.469, 0.413, 0.38], [5.442, 0.633, 7.458], [7.009, 8.21, 3.82], [6.835, 4.948, 2.963], [6.76, 8.436, 7.585], [3.47, 4.419, 8.57], [8.648, 7.53, 10.115], [10.216, 8.774, 2.601], [5.999, 9.443, 0.115], [8.568, 5.985, 6.087], [1.771, 0.125, 2.762], [9.994, 5.663, 2.696], [1.313, 7.1, 7.721], [1.638, 9.626, 5.792], [8.533, 2.373, 7.803], [3.953, 7.872, 2.349], [0.334, 4.222, 8.024]]}}, "structure_relaxed_by_dft": {"cubic_cell_side_angstrom": 10.784, "positions_angstrom": {"Hf": [[2.175, 9.716, 10.423], [6.7, 5.112, 8.814], [4.233, 4.905, 1.017], [10.096, 10.219, 8.105]], "O": [[5.382, 0.783, 0.504], [6.041, 10.18, 8.816], [1.412, 8.665, 1.317], [2.32, 0.808, 0.822], [4.363, 2.24, 8.404], [3.079, 6.91, 3.835], [1.279, 2.069, 3.104], [6.377, 10.14, 6.083], [3.015, 3.467, 10.656], [9.69, 3.734, 9.135], [4.445, 2.011, 5.705], [0.607, 4.312, 3.199], [5.283, 6.114, 2.282], [4.227, 4.503, 4.86], [6.002, 8.673, 2.001], [8.633, 8.977, 8.534], [9.102, 1.045, 9.21], [3.435, 9.731, 3.063], [1.727, 2.972, 5.608], [7.202, 3.191, 9.357], [7.978, 6.693, 2.993], [10.39, 2.404, 0.599], [10.557, 5.836, 6.897], [5.081, 8.389, 4.451], [2.697, 5.564, 7.014], [5.864, 3.667, 1.431], [7.958, 5.518, 10.43], [3.014, 0.234, 9.103], [1.013, 0.343, 7.076], [10.113, 2.974, 6.665], [0.329, 5.044, 0.88], [1.934, 2.964, 8.258], [9.264, 1.68, 4.16], [0.219, 8.726, 6.986], [6.606, 5.554, 4.973], [2.972, 6.471, 0.952], [9.287, 4.71, 4.575], [2.487, 0.569, 4.772], [7.909, 1.675, 1.059], [9.019, 0.446, 6.723], [0.757, 9.593, 4.02], [8.519, 4.309, 2.002], [5.157, 4.594, 7.428], [4.021, 9.078, 0.344], [2.585, 7.951, 6.305], [7.832, 7.852, 5.747], [7.698, 4.292, 7.007], [9.93, 7.287, 1.138], [6.881, 1.887, 6.609], [3.788, 10.486, 6.59], [5.239, 7.345, 7.055], [2.061, 8.044, 9.364], [8.284, 9.469, 0.459], [6.428, 0.289, 3.666], [1.62, 5.438, 9.211], [7.865, 6.591, 7.997], [10.469, 7.109, 9.358], [4.898, 5.18, 9.876], [10.612, 10.706, 1.947], [6.541, 7.823, 9.775], [0.198, 10.218, 9.949], [6.582, 3.065, 3.874], [3.088, 3.89, 2.336], [8.594, 9.533, 3.738], [10.523, 7.199, 3.792], [4.233, 1.478, 3.055]], "Zr": [[10.591, 3.067, 4.622], [5.965, 3.671, 5.784], [3.177, 2.916, 4.114], [4.577, 10.606, 4.519], [2.57, 1.56, 6.935], [1.051, 6.818, 0.115], [3.789, 1.569, 10.349], [4.005, 6.542, 5.573], [8.6, 3.515, 0.136], [6.174, 1.778, 2.202], [8.087, 0.347, 4.956], [1.255, 3.306, 1.4], [9.459, 0.424, 0.385], [5.424, 0.625, 7.445], [6.985, 8.218, 3.802], [6.82, 4.94, 2.971], [6.754, 8.43, 7.562], [3.47, 4.418, 8.573], [8.642, 7.531, 10.093], [10.216, 8.762, 2.629], [5.998, 9.426, 0.103], [8.571, 5.99, 6.069], [1.772, 0.135, 2.759], [9.969, 5.661, 2.688], [1.306, 7.088, 7.717], [1.654, 9.607, 5.793], [8.518, 2.381, 7.797], [3.934, 7.86, 2.331], [0.354, 4.199, 7.967]]}}, "run_times": ["melt and quench on the learned potential PET-MAD-S 1.6 (with VASP's single points, to correct its pressure), 6 runs (99 to 102 atoms): 3,865 to 6,672 s each on 4 vCPUs (Intel Xeon).", "r²SCAN+rVV10 relaxation in VASP, 6 runs (99 to 102 atoms): 321 to 577 s each on 16 vCPUs (AMD EPYC, Intel Xeon).", "r²SCAN response to a field in VASP, 4 runs (99 to 102 atoms): 943 to 1,736 s each on 16 vCPUs (AMD EPYC, Intel Xeon).", "r²SCAN+rVV10 force constants in VASP, 4 runs (99 to 102 atoms): 568 to 755 s each on 16 vCPUs (AMD EPYC).", "r²SCAN+rVV10 elastic constants in VASP, 6 runs (99 to 102 atoms): 739 to 1,211 s each on 16 vCPUs (AMD EPYC, Intel Xeon).", "HSE06 levels in VASP, 4 runs (99 to 102 atoms): 211 to 293 s each on 16 vCPUs (AMD EPYC, Intel Xeon).", "r²SCAN optical spectrum in VASP, 4 runs (99 to 102 atoms): 604 to 1,479 s each on 16 vCPUs (AMD EPYC)."]}